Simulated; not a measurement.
{"formula": "LaNiBN", "space_group": "P4/nmm", "property": "dilute substitutional solute", "of": {"solute": "Pd"}, "method": {"name": "r²SCAN supercell, relaxed in a fixed cell and corrected for its strain", "program": "dft", "known_error": "In pure non-magnetic metals, plain r²SCAN missed 22 measured heats of solution by 0.13 eV on average and up to 0.5, 32 changes of volume by 0.6 Å³ and up to 3.8, with transition metals' the worst, and 18 bindings with a vacancy by 0.07 eV and up to 0.2, and all three heats at saturation were 0.3 to 0.7 eV too high; no compound was checked."}, "notes": ["One atom of Pd took the place of one of Ni or N or B or La in a supercell of 64 atoms that repeats every 10.5 Å, and the atoms were relaxed in the fixed cell. Each of four unlike sites was calculated."], "values": {"replaces": "Ni", "heat_of_solution_from_its_element_eV": -0.49, "chemical_potential_of_the_replaced_atom_for_that_heat_from_its_element_eV": -0.26, "heat_of_solution_at_saturation_eV": 0.47, "change_of_volume_Å3_per_solute_atom": 5.5}, "structure": {"origin_choice": 2, "cell": {"a": 3.736, "c": 7.437}, "sites": [["La", "2c", 0.25, 0.25, 0.3231], ["Ni", "2a", 0.75, 0.25, 0], ["B", "2c", 0.25, 0.25, 0.8589], ["N", "2c", 0.25, 0.25, 0.6645]], "relaxed_in": "r²SCAN", "starting_structure": "a calculated one from the Materials Project"}, "ground_state": {"method": "r²SCAN", "program": "dft", "energy_above_hull_meV_per_atom": 4, "magnetic_order": "none"}, "notes_on_the_results": {"notes": ["Its heat of solution on Ni is −0.49 eV, counted from fcc Pd (space group Fm-3m, ferromagnetic in r²SCAN, unlike the real metal; the moments lower that metal by about 10 meV per Pd atom), so dissolving it gives off heat. That is for the growth of the host that favours the solute most, with a chemical potential, counted from the element at 0 K, of −0.26 eV for Ni, in equilibrium with solid LaNi₃B from the Materials Project, solid La₂NiB₁₀ (structure by analogy) and solid LaNi₁₂B₆ from the Materials Project. The heat would be 1.06 eV on N, 1.28 eV on B and 2.97 eV on La, in the growth that favours each. At saturation the heat on Ni is 0.47 eV, with chemical potentials, counted from the elements at 0 K, of −0.96 eV for Pd and −0.26 eV for Ni, in equilibrium with solid LaNi₃B from the Materials Project, solid La₂NiB₁₀ (structure by analogy), solid LaNi₁₂B₆ from the Materials Project and solid La₃Pd₅ (structure by analogy). That heat depends on how stable solid La₂NiB₁₀ and solid La₃Pd₅ really are, for which only a predicted structure was used. The higher the heat at saturation, the less dissolves.", "With the Pd on Ni, relaxing moves the nearest atoms: 4 B by 0.10 Å outwards. The Pd stays on the site, and as nearest neighbours has 4 B at 2.24 Å and 4 Ni at 2.68 Å. By the cell's stress and the host's bulk modulus, each atom of Pd would swell the crystal by 5.5 Å³, or 42% of a mean atom's volume. For the fixed cell's strain, 0.01 eV has been taken off its energy there. The Pd has next to no moment.", "On N the Pd would change the volume by +15.8 Å³, and has 1 B at 2.05 Å. On B it would change the volume by +16.1 Å³, and has 1 N at 2.03 Å and 4 Ni at 2.43 Å. On La it would change the volume by −2.2 Å³, ends 0.55 Å off the site, and has 4 Ni at 2.59 Å, 5 B at 2.61 to 3.08 Å and 4 N at 2.80 Å.", "No site between the atoms was calculated. Each cell was relaxed again after the Pd had been pushed 0.3 Å off its place, so that no symmetry could hold it. That gained no more than 0.02 eV. A lower form may still have been missed. Zero-point motion and the entropy of vibrations are left out."]}, "run_times": {"this_property": ["Choice of a supercell: 3 s on 16 vCPUs (AMD EPYC).", "r²SCAN single point, 3 runs (8 atoms, 1,536 k-points): 18 to 19 s each on 4 vCPUs, summing to 55 s.", "r²SCAN single point, 8 runs (64 atoms): from 42 s (3×3×3 k-mesh, spin-polarised) to 2.4 min (192 k-points) on 16 vCPUs (AMD EPYC), summing to 10 min.", "r²SCAN relaxation in a fixed cell, 12 runs (64 atoms, 3×3×3 k-mesh): from 31 s (4 steps) to 1.8 min (8 steps) on 16 vCPUs (AMD EPYC), summing to 12 min.", "Together these used 5.9 vCPU-hours.", "Its runs, timed or not, include those on the perfect crystal, but not any shared ones behind its elements' energies and its competing phases."]}}